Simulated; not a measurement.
{"formula": "CdSe", "space_group": "P6_3mc", "property": "a dopant's or impurity's charge states, levels and formation energy", "of": {"defect": "Pt on Cd's site"}, "series": ["Guests on Cd's site in CdSe (P6_3mc)", "Pt on Cd's site in different crystals"], "results": {"r²SCAN+rVV10": {"method": {"name": "r²SCAN+rVV10 supercell at one k-point, searched from several starting structures in PBEsol, corrected for its size, and set against HSE06's band edges, with the energies of the states that are stable or nearly so from a larger supercell of 96 atoms at four k-points", "program": "VASP 6.6.1 for the supercells and the alignment of the band edges, and our DFT code for the host's permittivities, gap in HSE06 and competing phases, with our own scripts for the search, the relaxations and the size correction", "known_error": "As it's run here, against 33 measured levels of 4d and 5d metals on a site (21 in Si or Ge), this method was 0.18 eV off on average, or 14% of the gap (35% at worst), and mostly too high, where guessing mid-gap is 26% off. Any that it didn't find in the gap (5) count as at its edge. That passed our mark. The tests of the method as it's run here weren't blind: the calculation, and our rules for which values count, were refined after results on those cases had been seen, though nothing was fitted to them. Formation energies were checked only for 8 interstitial 3d metals in Si, and were 0.43 eV (16%) from measured ones on average, and mostly too low.", "formation_energies": "They are VASP's, all raised by 0.09 eV, which is our DFT code's difference from it on single points at a charge of 0, each with its own elements. That is because VASP's PAW files here are lighter."}, "values": {"host_band_gap_in_HSE06_eV": 1.58, "stable_charges": [1, 0, -1], "transition_levels": [{"charges": "+1/0", "above_valence_band_eV": 0.63, "below_conduction_band_eV": 0.95}, {"charges": "0/-1", "above_valence_band_eV": 1.44, "below_conduction_band_eV": 0.15}], "formation_energy_with_fermi_level_at_valence_band_top_eV": {"+3": 2.01, "+2": 1.67, "+1": 1.6, "0": 2.23, "-1": 3.67, "-2": 5.56}, "formation_energy_with_fermi_level_in_mid_gap_eV": 2.23, "growth_for_these_energies": {"favours_the_defect": "most", "chemical_potentials_from_elements_at_0_K_eV": {"Pt": -0.2, "Cd": -0.89}, "in_equilibrium_with": ["solid Pt₅Se₄ from the Materials Project", "solid PtSe₂ from the Materials Project"]}, "unpaired_electrons": {"+1": null, "0": 2, "-1": 1}, "capture_of_a_carrier": {"check_of_the_relaxation_energy": {"method": "r²SCAN+rVV10 in VASP, on its own structures, corrected for each cell's size", "in_the_first_supercell_at_one_k_point_eV": 0.28, "in_96_atoms_with_four_k_points_eV": 0.33}, "charge_before": 1, "captures": "electron", "zero_phonon_line_eV": 0.95, "relaxation_energy_eV": 0.28, "mean_phonon_energy_meV": 16, "huang_rhys_factor": 17.0, "classical_barrier_to_nonradiative_capture_eV": 0.41, "emission_peak_if_radiative_eV": 0.67, "emission_width_at_300_K_eV": 0.29}}, "bader_charges": {"method": "Bader's partition of r²SCAN+rVV10's density in our DFT code, on VASP's structures and spins, in units of e. They are usually much smaller than formal charges.", "by_the_cell's_charge": {"+1": {"guest": 0.19, "atom_that_it_replaces": 0.82, "nearest_neighbours": [{"element": "Se", "count": 4, "mean_charge": -0.57, "in_the_perfect_crystal": -0.82}]}, "0": {"guest": 0.12, "atom_that_it_replaces": 0.82, "nearest_neighbours": [{"element": "Se", "count": 4, "mean_charge": -0.63, "in_the_perfect_crystal": -0.82}]}, "−1": {"guest": -0.06, "atom_that_it_replaces": 0.82, "nearest_neighbours": [{"element": "Se", "count": 4, "mean_charge": -0.66, "in_the_perfect_crystal": -0.82}]}}}, "second_code": {"method": "Our DFT code repeated the stable states in r²SCAN+rVV10 as single points on VASP's structures and spins, with its own PAW files and its own energies of the elements. It then searched each for a lower electronic state, with the spin free and the atoms held. The structures, the band edges, any change in a larger supercell and any hydrogen-like estimate are taken from the first calculation, so those aren't checked.", "levels_above_valence_band": {"(+1/0)": {"VASP_eV": 0.63, "dft_eV": 0.64, "difference_as_percent_of_the_gap": 0.7}, "(0/−1)": {"VASP_eV": 1.44, "dft_eV": 1.45, "difference_as_percent_of_the_gap": 0.9}}, "formation_energy_from_the_elements_in_mid_gap": {"VASP_eV": 2.84, "dft_eV": 2.92, "difference_as_percent": 3.0}, "search_by_charge": {"+1": "It found no state more than 0.05 eV lower.", "0": "It found no state more than 0.05 eV lower.", "−1": "It found no state more than 0.05 eV lower."}}}, "HSE06": {"method": {"name": "HSE06 supercell at one k-point, with the atoms relaxed from where r²SCAN+rVV10 left them after a search in PBEsol, and corrected for its size, with r²SCAN+rVV10's changes of energy in a larger supercell of 96 atoms at four k-points", "program": "Our DFT code, after the semilocal runs in VASP 6.6.1, with our own scripts for the search, the relaxations and the size correction", "known_error": "As it's run here, against 33 measured levels of 4d and 5d metals on a site (21 in Si or Ge), this method was 0.12 eV off on average, or 10% of the gap (32% at worst), and mostly too high, where guessing mid-gap is 26% off. Any that it didn't find in the gap (6) count as at its edge. That passed our mark. The tests of the method as it's run here weren't blind: the calculation, and our rules for which values count, were refined after results on those cases had been seen, though nothing was fitted to them."}, "values": {"host_band_gap_eV": 1.58, "stable_charges": [1, 0, -1], "transition_levels": [{"charges": "+1/0", "above_valence_band_eV": 0.55, "below_conduction_band_eV": 1.04}, {"charges": "0/-1", "above_valence_band_eV": 1.44, "below_conduction_band_eV": 0.14}], "capture_of_a_carrier": {"check_of_the_relaxation_energy": {"method": "r²SCAN+rVV10 in VASP, on its own structures, corrected for each cell's size", "in_the_first_supercell_at_one_k_point_eV": 0.28, "in_96_atoms_with_four_k_points_eV": 0.33}, "charge_before": 1, "captures": "electron", "zero_phonon_line_eV": 1.04, "relaxation_energy_eV": 0.3, "mean_phonon_energy_meV": 17, "huang_rhys_factor": 17.4, "classical_barrier_to_nonradiative_capture_eV": 0.47, "emission_peak_if_radiative_eV": 0.74, "emission_width_at_300_K_eV": 0.3}}}, "DD-RSH-CAM": {"method": {"name": "DD-RSH-CAM supercell at one k-point, with the atoms relaxed from where r²SCAN+rVV10 left them after a search in PBEsol, and corrected for its size, with r²SCAN+rVV10's changes of energy in a larger supercell of 96 atoms at four k-points", "program": "Our DFT code, after the semilocal runs in VASP 6.6.1, with our own scripts for the search, the relaxations and the size correction", "known_error": "As it's run here, against 31 measured levels of 4d and 5d metals on a site (21 in Si or Ge), this method was 0.17 eV off on average, or 13% of the gap (32% at worst), and mostly too high, where guessing mid-gap is 25% off. Any that it didn't find in the gap (6) count as at its edge. That passed our mark. It gave no value for 2 more. The tests of the method as it's run here weren't blind: the calculation, and our rules for which values count, were refined after results on those cases had been seen, though nothing was fitted to them."}, "values": {"host_band_gap_eV": 2.1, "stable_charges": [1, 0, -1], "transition_levels": [{"charges": "+1/0", "above_valence_band_eV": 0.72, "below_conduction_band_eV": 1.39}, {"charges": "0/-1", "above_valence_band_eV": 1.73, "below_conduction_band_eV": 0.37}], "capture_of_a_carrier": {"check_of_the_relaxation_energy": {"method": "r²SCAN+rVV10 in VASP, on its own structures, corrected for each cell's size", "in_the_first_supercell_at_one_k_point_eV": 0.28, "in_96_atoms_with_four_k_points_eV": 0.33}, "charge_before": 1, "captures": "electron", "zero_phonon_line_eV": 1.39, "relaxation_energy_eV": 0.34, "mean_phonon_energy_meV": 18, "huang_rhys_factor": 18.8, "classical_barrier_to_nonradiative_capture_eV": 0.82, "emission_peak_if_radiative_eV": 1.05, "emission_width_at_300_K_eV": 0.32}}}}, "agreement": "The functionals r²SCAN+rVV10, HSE06 and DD-RSH-CAM agree that this defect can turn positive (a donor level) or negative (an acceptor level), and that it is stable at a charge of +1, 0 and −1. A level counts here however deep it is, and needn't dope the crystal. Of the levels that can be compared, (0/−1) differs most: r²SCAN+rVV10, HSE06 and DD-RSH-CAM put it 91%, 91% and 82% of the way up their gaps, and differ by 9% of the gap. These results aren't independent: the hybrids start from r²SCAN+rVV10's structures and spins, or from each other's, and try no other charge, and r²SCAN+rVV10 takes HSE06's band edges.", "formation_energy_from_the_elements_in_mid_gap": {"about": "The guest comes from its element at 0 K, and any atom that it replaces returns to its own, so no compound limits their chemical potentials. The Fermi level is in the middle of HSE06's gap, and each method has its own lowest charge there. The elements have r²SCAN's structures and magnetic orders in each method, but for weak moments and moves worth under 0.05 eV, and any change that r²SCAN found in a larger supercell is added in each. Unless it's noted otherwise, the r²SCAN and rev-vdW-DF2 values are VASP's, shifted by our DFT code's difference from it on single points in r²SCAN. The HSE06 value comes from the same code and supercells as its levels, with no dispersion forces. The rev-vdW-DF2 value comes from single points in VASP on r²SCAN's structures and spins, at each charge within 0.5 eV of the lowest in r²SCAN. HSE06's and rev-vdW-DF2's formation energies haven't been checked against measurements. HSE06's value rests on elemental Pt, and a hybrid is poorly suited to a metal with partly filled d bands.", "r²SCAN+rVV10": {"program": "VASP, shifted towards our DFT code", "charge": 0, "energy_eV": 2.92}, "HSE06": {"program": "our DFT code", "charge": 0, "energy_eV": 2.58, "by_charge_with_fermi_level_at_valence_band_top_eV": {"+1": 2.03, "0": 2.58, "−1": 4.02}}, "rev-vdW-DF2": {"program": "VASP, shifted towards our DFT code", "charge": 0, "energy_eV": 2.69}, "agreement": {"on_the_sign": "they agree", "spread_eV": 0.34, "spread_as_percent_of_the_mean_size": 12}}, "explaining_quantities": {"about": "These are for the first supercell, and the charges that came out stable, except those whose energy is only an estimate. Each functional relaxes from the last one's structure, and stops once it's predicted to gain under 8 meV more (16 in r²SCAN, after its first step), so distances may be a few hundredths of an Å off its own minimum, or still the last one's. One k-point can split bonds that should be equal, by as much as 6% for a soft centre in a narrow gap, and so a splitting of that size doesn't show a real distortion. A guest's move off its site may be false too. Orbitals are Kohn–Sham ones at the supercell's one k-point, which misses the band edges, and count from that functional's own valence-band top with no correction for the cell's charge, so they aren't transition levels. The nearest atoms needn't all be bonded.", "host_band_edges_on_r²SCAN+rVV10's_structure_with_the_mean_potentials_aligned": {"r²SCAN+rVV10": {"valence_band_top_eV": 0.0, "conduction_band_bottom_eV": 1.07}, "HSE06": {"valence_band_top_eV": -0.29, "conduction_band_bottom_eV": 1.3}}, "host_static_permittivity_in_r²SCAN_principal_values": [9.4, 9.4, 9.9], "r²SCAN+rVV10": {"moments_and_shares": "within VASP's atomic spheres", "nearest_atoms_of_the_replaced_atom_Å": {"Se": [2.64, 2.64, 2.64, 2.65]}, "by_charge": {"+1": {"is_settled": false, "no_atom_moved_in_this_functional": true, "nearest_atoms_Å": {"Se": [2.47, 2.47, 2.47, 2.47]}, "guest_off_its_site_Å": 0.04, "largest_move_of_a_host_atom_Å": 0.2, "the_cell's_moment_μB": 3, "moment_on_the_guest_μB": 1.15, "highest_filled_orbital": {"eV": 0.03, "percent_on_the_guest": 24}, "lowest_empty_orbital": {"eV": 0.58, "percent_on_the_guest": 53}}, "0": {"nearest_atoms_Å": {"Se": [2.49, 2.5, 2.53, 2.53]}, "guest_off_its_site_Å": 0.23, "largest_move_of_a_host_atom_Å": 0.27, "the_cell's_moment_μB": 2, "moment_on_the_guest_μB": 0.94, "highest_filled_orbital": {"eV": 0.42, "percent_on_the_guest": 52}, "lowest_empty_orbital": {"eV": 1.08, "percent_on_the_guest": 59}}, "-1": {"nearest_atoms_Å": {"Se": [2.44, 2.46, 2.58, 2.61]}, "guest_off_its_site_Å": 0.43, "largest_move_of_a_host_atom_Å": 0.33, "the_cell's_moment_μB": 1, "moment_on_the_guest_μB": 0.53, "highest_filled_orbital": {"eV": 1.13, "percent_on_the_guest": 64}, "lowest_empty_orbital": {"eV": 1.58, "percent_on_the_guest": 63}}}}, "HSE06": {"moments_and_shares": "Hirshfeld's and Voronoi's, in our DFT code", "nearest_atoms_of_the_replaced_atom_Å": {"Se": [2.64, 2.64, 2.64, 2.65]}, "by_charge": {"+1": {"nearest_atoms_Å": {"Se": [2.49, 2.49, 2.49, 2.49]}, "guest_off_its_site_Å": 0.03, "largest_move_of_a_host_atom_Å": 0.17, "the_cell's_moment_μB": 3, "moment_on_the_guest_μB": 1.3, "highest_filled_orbital": {"eV": -0.05, "percent_on_the_guest": 13}, "lowest_empty_orbital": {"eV": 1.11, "percent_on_the_guest": 41}}, "0": {"no_atom_moved_in_this_functional": true, "nearest_atoms_Å": {"Se": [2.49, 2.5, 2.53, 2.53]}, "guest_off_its_site_Å": 0.23, "largest_move_of_a_host_atom_Å": 0.27, "the_cell's_moment_μB": 2, "moment_on_the_guest_μB": 1.06, "highest_filled_orbital": {"eV": 0.3, "percent_on_the_guest": 34}, "lowest_empty_orbital": {"eV": 1.7, "percent_on_the_guest": 48}}, "-1": {"nearest_atoms_Å": {"Se": [2.45, 2.46, 2.6, 2.66]}, "guest_off_its_site_Å": 0.44, "largest_move_of_a_host_atom_Å": 0.31, "the_cell's_moment_μB": 1, "moment_on_the_guest_μB": 0.62, "highest_filled_orbital": {"eV": 1.03, "percent_on_the_guest": 49}, "lowest_empty_orbital": {"eV": 2.41, "percent_on_the_guest": 49}}}}, "DD-RSH-CAM": {"moments_and_shares": "Hirshfeld's and Voronoi's, in our DFT code", "nearest_atoms_of_the_replaced_atom_Å": {"Se": [2.64, 2.64, 2.64, 2.65]}, "by_charge": {"+1": {"nearest_atoms_Å": {"Se": [2.48, 2.48, 2.49, 2.49]}, "guest_off_its_site_Å": 0.02, "largest_move_of_a_host_atom_Å": 0.17, "the_cell's_moment_μB": 3, "moment_on_the_guest_μB": 1.36, "highest_filled_orbital": {"eV": -0.12, "percent_on_the_guest": 8}, "lowest_empty_orbital": {"eV": 1.62, "percent_on_the_guest": 41}}, "0": {"nearest_atoms_Å": {"Se": [2.51, 2.51, 2.54, 2.54]}, "guest_off_its_site_Å": 0.24, "largest_move_of_a_host_atom_Å": 0.26, "the_cell's_moment_μB": 2, "moment_on_the_guest_μB": 1.16, "highest_filled_orbital": {"eV": 0.19, "percent_on_the_guest": 27}, "lowest_empty_orbital": {"eV": 2.33, "percent_on_the_guest": 50}}, "-1": {"nearest_atoms_Å": {"Se": [2.47, 2.48, 2.61, 2.67]}, "guest_off_its_site_Å": 0.43, "largest_move_of_a_host_atom_Å": 0.3, "the_cell's_moment_μB": 1, "moment_on_the_guest_μB": 0.68, "highest_filled_orbital": {"eV": 0.98, "percent_on_the_guest": 45}, "lowest_empty_orbital": {"eV": 3.12, "percent_on_the_guest": 37}}}}}, "structure": {"host": {"relaxed_in": "r²SCAN+rVV10", "relaxed_by": "our DFT code", "cell": {"a": 4.316, "c": 7.043}, "sites": [["Cd", "2b", "1/3", "2/3", 0], ["Se", "2b", "1/3", "2/3", 0.3757]], "starting_structure": "a measured one from the Crystallography Open Database"}, "defect_in_r²SCAN+rVV10": {"supercell_vectors_Å": [[8.633, 0.0, -7.043], [-4.316, 7.476, -7.043], [4.316, 7.476, 7.043]], "the_16_nearest_atoms_from_the_guest_by_charge_Å": {"+1, not settled": [["Se", 0.03, 0.0, 2.47], ["Se", 2.03, -1.14, -0.81], ["Se", 0.04, 2.32, -0.84], ["Se", -2.02, -1.15, -0.84], ["Cd", -2.13, -1.25, 3.49], ["Cd", 0.02, 2.5, 3.47], ["Cd", -4.29, 0.02, 0.02], ["Cd", -2.12, -3.72, -0.04], ["Cd", -2.14, 3.72, -0.04], ["Cd", -2.1, -1.22, -3.54], ["Cd", 2.16, -1.23, -3.51], ["Cd", 2.16, -3.72, 0.01], ["Cd", 2.2, -1.23, 3.48], ["Cd", 0.04, 2.47, -3.52], ["Cd", 2.19, 3.72, 0.01], ["Cd", 4.34, 0.03, -0.02]], "0": [["Se", 1.9, -1.21, -1.06], ["Se", -0.27, 0.2, 2.47], ["Se", -2.12, -1.04, -0.9], ["Se", -0.22, 2.37, -0.85], ["Cd", 1.89, -1.1, 3.37], ["Cd", 4.06, 0.05, -0.14], ["Cd", 1.98, -3.69, -0.09], ["Cd", 1.92, 3.77, -0.08], ["Cd", -2.29, -3.59, -0.12], ["Cd", -2.35, -1.14, 3.44], ["Cd", -0.19, 2.54, -3.52], ["Cd", -0.2, 2.65, 3.45], ["Cd", 1.98, -1.18, -3.71], ["Cd", -2.28, -1.13, -3.57], ["Cd", -4.4, 0.08, -0.11], ["Cd", -2.33, 3.8, -0.11]], "-1": [["Se", 0.41, 0.22, 2.4], ["Se", -1.81, -1.04, -1.3], ["Se", 0.16, 2.34, -1.08], ["Se", 2.14, -1.04, -1.06], ["Cd", -1.78, -1.02, 3.2], ["Cd", -1.83, -3.49, -0.34], ["Cd", -3.97, 0.11, -0.31], ["Cd", -1.86, 3.82, -0.31], ["Cd", 2.48, -1.13, 3.27], ["Cd", 0.29, 2.68, 3.31], ["Cd", 2.44, -3.54, -0.35], ["Cd", 2.26, 3.73, -0.35], ["Cd", 4.42, 0.03, -0.33], ["Cd", -1.83, -1.07, -3.94], ["Cd", 0.25, 2.6, -3.7], ["Cd", 2.43, -1.1, -3.69]]}}}, "notes": {"on all the methods": ["Charges from +4 to −2 were calculated, in a supercell of 48 atoms whose images lie 11.1 Å apart. There, at one mean-value k-point, away from Γ, VASP relaxed 76 defect structures with PBEsol, and then, with r²SCAN+rVV10, the best at each charge that the defect held. A relaxation stops, often at its first step in the second functional, once it is predicted to gain under 4 meV more in the first or 8 meV in the second (16 after its first step), and that gain is counted. One that runs out of steps may have up to 50 meV left. The size correction (after Kumagai and Oba) uses a static permittivity of 9.4 to 10.0 by axis. Of the structures in PBEsol, 40 began from random distortions, at charges of +3, +2, +1, 0, −1 and −2. Where PBEsol left other forms near the best there, the lowest few were relaxed in r²SCAN+rVV10 too. Last, four in PBEsol began from the best structure of a nearby charge. That stage found no clearly lower state that is counted. Since the first supercell's size can decide between close structures, two more of them, at charges of 0 and −1, were relaxed in r²SCAN+rVV10 in a larger one too. No clearly lower state came of that.", "Only the nearest neighbours are listed, so longer bonds may be left out.", "Every value leaves out spin–orbit coupling, which in r²SCAN+rVV10 narrows the host's gap by 0.12 eV (11%). It is strong in the 5d shell of Pt, so any level or spin that involves that shell is less sure.", "The host was relaxed with its symmetry kept. On a coarser k-mesh that both codes took, VASP's gap with the supercell's PAW files differs from our DFT code's in HSE06 by −0.005 eV (−0.3%), and in DD-RSH-CAM by +0.011 eV (+0.5%).", "DD-RSH-CAM's share of exact exchange comes from the electronic permittivity in r²SCAN, and wasn't made self-consistent. Fitted to the screening in the random-phase approximation on r²SCAN's bands, its inverse range is 1.19 Å⁻¹.", "The search can still miss a lower structure. In 91 settled defects of a random sample, twelve further random starting structures at each charge that they held lowered the least energy at some Fermi level by over 0.1 eV in 11, in r²SCAN's first supercell. The median of those falls was 0.4 eV (17% of the gap), and the largest 1.9 eV. Counting unstable charges too, 27 of 424 states fell by over 0.1 eV. This record's values include no such further random structures.", "To scale any error here, 0.1 eV is 6.3% of this crystal's gap in HSE06. The tests and other runs of ours that the methods' notes cite mostly used earlier builds of the programs."], "on r²SCAN+rVV10": ["Aligned by the mean electrostatic potential, HSE06's valence-band top lies 0.29 eV below r²SCAN+rVV10's, and its conduction-band bottom 0.22 eV above r²SCAN+rVV10's, whose gap is 1.07 eV with the supercell's settings. Unless it is said below, a deep level stays put while those edges move, so its depth changes by that edge's shift.", "With r²SCAN+rVV10, VASP also relaxed the states that are stable or nearly so in a larger supercell, of 96 atoms whose images lie 14.1 Å apart, and corrected them likewise. That changed their energies by +0.04 eV at +2, 0.00 eV at +1, −0.01 eV at 0, −0.07 eV at −1 and −0.01 eV at −2. In that cell they and the perfect crystal were last relaxed with four k-points in place of one, which by itself changed their energies by up to 0.04 eV. The results include those changes, while the structures and the relaxation that follows a capture are the first cell's. Any other charge takes the change of the nearest one that was repeated. Counting from the valence-band top, the first cell alone gave (+1/0) at 0.64 eV; (0/−1) at 1.49 eV.", "At a charge of +1, with three unpaired electrons and 51% of the atoms' spin on one Pt, it has 4 Se at 2.47 Å, where Cd had 4 Se at 2.64 Å. At a charge of 0, with two unpaired electrons and 62% of the atoms' spin on one Pt, it has 4 Se at 2.49 to 2.53 Å, where Cd had 4 Se at 2.64 Å. At a charge of −1, with one unpaired electron and 68% of the atoms' spin on one Pt, it has 4 Se at 2.44 to 2.61 Å, where Cd had 4 Se at 2.64 Å, and lies 0.4 Å off the site.", "At a charge of −2 it or the atoms near it can rearrange, but the best such structure that was found misses being stable by 0.31 eV where it comes nearest: it has 2 Se at 2.39 to 2.43 Å and 2 Cd at 2.75 to 2.84 Å, where Cd had 4 Se at 2.64 Å (of which 2 Se are now 3.05 to 3.43 Å away), and lies 1.4 Å off the site.", "At a charge of +1 the defect can capture an electron from the conduction-band bottom, which frees 0.95 eV. The atoms then move, by 5.7 amu^½ Å in mass-weighted distance, and give 0.28 eV to phonons, so the emission peaks at 0.67 eV. Of that relaxation, 0.08 eV is the correction for the cell's size, mostly for the ions' polarisation beyond it. The motion and its forces are only those within the cell. By the forces that set off that motion, the phonons' mean energy is 16 meV, and so the Huang–Rhys factor is 17. That makes the band 0.16 eV wide at half its height in the cold, and 0.29 eV at 300 K. The two states' parabolas cross 0.41 eV up, which is the classical barrier to capture without light. Any error in HSE06's gap passes into these energies. Stiff modes rule the phonons' mean energy, so the Huang–Rhys factor is a lower bound. This isn't the light of a transition within Pt's own d or f shells, which wasn't calculated. In our tests of an earlier version of this method in GaN, emission peaks were 0.15 to 0.9 eV too low, or 4 to 26% of its gap.", "Where Pt has a partly filled d or f shell, its levels are less sure, since r²SCAN misplaces such a shell. The spin isn't settled, since in the first supercell, with one unpaired electron the charge of +1 lies only about 0.07 eV higher than with three.", "These numbers aren't settled, and are only for information. With the Fermi level at the valence-band top, the formation energy came out at 2.74 eV at a charge of +4.", "The level (0/−1) lies inside r²SCAN's own conduction band, and would leave the gap if it moved with that edge to HSE06's.", "The chemical potentials rest on energies at 0 K in r²SCAN+rVV10, by our DFT code, of the elements, the host and any competing phases, each relaxed within its symmetry and searched for lower magnetic states in small cells. Those phases were picked from lists of known and predicted crystals by earlier calculations and learned potentials' estimates, so one may have been missed. Unmeasured cells that seem to be only the host with a little of the guest weren't counted."], "on HSE06": ["Our DFT code then relaxed the perfect cell and nine of the defect's structures in HSE06, on the same lattice but without dispersion forces. The perfect cell's atoms hardly moved. The valence-band top and the gap of 1.58 eV are HSE06's by our DFT code for the crystal's own cell, whose atoms were relaxed likewise, but on a k-mesh and with its symmetry kept. That hardly changed the gap.", "At each structure's end our DFT code searched for a lower electronic state, with the net spin free. The atoms were held in that search, so it can miss a state that is lower only once they have moved. For the states that count it found none more than 0.03 eV lower.", "With r²SCAN+rVV10, VASP also relaxed the states that are stable or nearly so in a larger supercell, of 96 atoms whose images lie 14.1 Å apart, and corrected them likewise. That changed their energies by +0.04 eV at +2, 0.00 eV at +1, −0.01 eV at 0, −0.07 eV at −1 and −0.01 eV at −2. In that cell they and the perfect crystal were last relaxed with four k-points in place of one, which by itself changed their energies by up to 0.04 eV. HSE06 wasn't run in that cell, and its energies at those charges are given the same changes. Any other charge takes the change of the nearest one that was repeated.", "As the Fermi level rises through the gap, the defect's charge goes from +1 to 0, then −1. (+1/0) lies 0.55 eV above the valence-band top and 1.04 eV below the conduction-band bottom. (0/−1) lies 1.44 eV above the valence-band top and 0.14 eV below the conduction-band bottom.", "Counting from the valence-band top, the study from r²SCAN+rVV10's energies, in the same gap, has (+1/0) at 0.63 eV; (0/−1) at 1.44 eV.", "At a charge of +1, with three unpaired electrons and 43% of the atoms' spin on one Pt, it has 4 Se at 2.49 Å, where Cd had 4 Se at 2.64 Å. At a charge of 0, with two unpaired electrons and 53% of the atoms' spin on one Pt, it has 4 Se at 2.49 to 2.53 Å, where Cd had 4 Se at 2.64 Å. At a charge of −1, with one unpaired electron and 62% of the atoms' spin on one Pt, it has 4 Se at 2.45 to 2.66 Å, where Cd had 4 Se at 2.64 Å, and lies 0.4 Å off the site.", "At a charge of −2 it can rearrange, but the best such structure that was found misses being stable by 0.49 eV where it comes nearest: it has 2 Se at 2.40 Å and 2 Cd at 2.79 to 2.90 Å, where Cd had 4 Se at 2.64 Å (of which 2 Se are now 3.16 to 3.40 Å away), and lies 1.3 Å off the site.", "The defect's own relaxation in HSE06 gained 0.08 eV at +4, 0.07 eV at +3, 0.03 eV at +2, 0.01 eV at +1, 0.00 eV at 0, 0.02 eV at −1 and 0.04 eV at −2.", "At a charge of +1 the defect can capture an electron from the conduction-band bottom, which frees 1.04 eV. The atoms then move, by 5.7 amu^½ Å in mass-weighted distance, and give 0.30 eV to phonons, so the emission peaks at 0.74 eV. Of that relaxation, 0.09 eV is the correction for the cell's size, mostly for the ions' polarisation beyond it. The motion and its forces are only those within the cell. By the forces that set off that motion, the phonons' mean energy is 17 meV, and so the Huang–Rhys factor is 17. That makes the band 0.17 eV wide at half its height in the cold, and 0.30 eV at 300 K. The two states' parabolas cross 0.47 eV up, which is the classical barrier to capture without light. Any error in HSE06's gap passes into these energies. Stiff modes rule the phonons' mean energy, so the Huang–Rhys factor is a lower bound. This isn't the light of a transition within Pt's own d or f shells, which wasn't calculated. This hybrid's light, as it's calculated here, wasn't checked against measurement.", "Where Pt has a partly filled d or f shell, its levels are less sure, since its starting structures and spins come from semilocal functionals, and a hybrid too can misplace such a shell."], "on DD-RSH-CAM": ["Our DFT code then relaxed the perfect cell and nine of the defect's structures in DD-RSH-CAM, on the same lattice but without dispersion forces. The perfect cell's atoms hardly moved. The valence-band top and the gap of 2.10 eV are DD-RSH-CAM's by our DFT code for the crystal's own cell, whose atoms were relaxed likewise, but on a k-mesh and with its symmetry kept. That hardly changed the gap. DD-RSH-CAM's share of exact exchange falls from 100% at short range to 16% at long range, which is the inverse of the crystal's electronic permittivity, and is half way between at 0.4 Å.", "At each structure's end our DFT code searched for a lower electronic state, with the net spin free. The atoms were held in that search, so it can miss a state that is lower only once they have moved. For the states that count it found none more than 0.03 eV lower.", "With r²SCAN+rVV10, VASP also relaxed the states that are stable or nearly so in a larger supercell, of 96 atoms whose images lie 14.1 Å apart, and corrected them likewise. That changed their energies by +0.04 eV at +2, 0.00 eV at +1, −0.01 eV at 0, −0.07 eV at −1 and −0.01 eV at −2. In that cell they and the perfect crystal were last relaxed with four k-points in place of one, which by itself changed their energies by up to 0.04 eV. DD-RSH-CAM wasn't run in that cell, and its energies at those charges are given the same changes. Any other charge takes the change of the nearest one that was repeated.", "As the Fermi level rises through the gap, the defect's charge goes from +1 to 0, then −1. (+1/0) lies 0.72 eV above the valence-band top and 1.39 eV below the conduction-band bottom. (0/−1) lies 1.73 eV above the valence-band top and 0.37 eV below the conduction-band bottom.", "Counting from the valence-band top, the study from r²SCAN+rVV10's energies, in HSE06's gap of 1.6 eV, has (+1/0) at 0.63 eV; (0/−1) at 1.44 eV. That puts (+1/0) 0.95 eV and (0/−1) 0.15 eV below HSE06's conduction-band bottom.", "At a charge of +1, with three unpaired electrons and 45% of the atoms' spin on one Pt, it has 4 Se at 2.49 Å, where Cd had 4 Se at 2.64 Å. At a charge of 0, with two unpaired electrons and 58% of the atoms' spin on one Pt, it has 4 Se at 2.51 to 2.54 Å, where Cd had 4 Se at 2.64 Å. At a charge of −1, with one unpaired electron and 68% of the atoms' spin on one Pt, it has 4 Se at 2.47 to 2.67 Å, where Cd had 4 Se at 2.64 Å, and lies 0.4 Å off the site.", "At a charge of −2 it can rearrange, but the best such structure that was found misses being stable by 0.38 eV where it comes nearest: it has 2 Se at 2.40 Å and 1 Cd at 2.80 Å, where Cd had 4 Se at 2.64 Å (of which 2 Se are now 3.18 to 3.39 Å away), and lies 1.4 Å off the site.", "The defect's own relaxation in DD-RSH-CAM gained 0.11 eV at +4, 0.09 eV at +3, 0.04 eV at +2, 0.01 eV at +1, 0.01 eV at 0, 0.03 eV at −1 and 0.05 eV at −2.", "At a charge of +1 the defect can capture an electron from the conduction-band bottom, which frees 1.39 eV. The atoms then move, by 6.0 amu^½ Å in mass-weighted distance, and give 0.34 eV to phonons, so the emission peaks at 1.05 eV. Of that relaxation, 0.09 eV is the correction for the cell's size, mostly for the ions' polarisation beyond it. The motion and its forces are only those within the cell. By the forces that set off that motion, the phonons' mean energy is 18 meV, and so the Huang–Rhys factor is 19. That makes the band 0.18 eV wide at half its height in the cold, and 0.32 eV at 300 K. The two states' parabolas cross 0.82 eV up, which is the classical barrier to capture without light. Any error in DD-RSH-CAM's gap passes into these energies. Stiff modes rule the phonons' mean energy, so the Huang–Rhys factor is a lower bound. This isn't the light of a transition within Pt's own d or f shells, which wasn't calculated. This hybrid's light, as it's calculated here, wasn't checked against measurement.", "Where Pt has a partly filled d or f shell, its levels are less sure, since its starting structures and spins come from semilocal functionals, and a hybrid too can misplace such a shell."]}, "run_times": ["HSE06 single point, with a search for lower states, in our DFT code, 2 runs (48 atoms): 807 to 828 s each on 8 vCPUs (AMD EPYC, Intel Xeon).", "HSE06 relaxation, with a search for lower states, in our DFT code, 11 runs (48 atoms): 126 to 1,308 s each on 8 vCPUs (AMD EPYC, Intel Xeon).", "HSE06 band edges of the host in our DFT code (4 atoms): 13 s on 16 vCPUs (Intel Xeon).", "HSE06 relaxation of the host's own cell in our DFT code (4 atoms): 55 s on 8 vCPUs (Intel Xeon).", "DD-RSH-CAM single point, with a search for lower states, in our DFT code, 2 runs (48 atoms): 430 to 1,912 s each on 8 vCPUs (Intel Xeon).", "DD-RSH-CAM relaxation, with a search for lower states, in our DFT code, 11 runs (48 atoms): 306 to 2,244 s each on 8 vCPUs (AMD EPYC, Intel Xeon).", "DD-RSH-CAM band edges of the host in our DFT code (4 atoms): 105 s on 16 vCPUs (Intel Xeon).", "DD-RSH-CAM relaxation of the host's own cell in our DFT code (4 atoms): 51 s on 8 vCPUs (Intel Xeon).", "HSE06 single point of a reference in our DFT code, 2 runs (1 to 2 atoms): 9 to 24 s each on 8 vCPUs (AMD EPYC).", "r²SCAN+rVV10 single point, with a search for lower states, in our DFT code, 4 runs (48 atoms): 122 to 371 s each on 8 vCPUs (AMD EPYC, Intel Xeon).", "r²SCAN+rVV10 single point of a reference in our DFT code, 2 runs (1 to 2 atoms): 4 to 5 s each on 8 vCPUs (AMD EPYC)."]}